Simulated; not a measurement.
{"formula": "RbBaNbSe4", "space_group": "P2_1/m", "property": "Bader charges", "method": {"name": "r²SCAN+rVV10, with Bader's analysis of the density", "program": "our DFT code", "known_error": "In our tests on over 100 crystals, our DFT code's and VASP's mean charges of an element differed by 0.01 e in the median, and by about 0.3 e at most, in perchlorates, where our DFT code's match a calculation with all the electrons."}, "notes": ["Sites are numbered by element in the order of the structure's list, and are given only where an element's atoms differ by 0.05 e or more.", "A Bader charge is not an oxidation state: in a salt it's usually smaller, and in an alloy it also counts how the atoms share the space.", "Our own script averages the atoms' charges, and gives any maximum of the density on a bond between two like atoms of a non-metal or metalloid to those atoms.", "The remaining notes are on the crystal's structure and ground state.", "The gap in r²SCAN+rVV10 is typically 20 to 30% too narrow, by our tests."], "values": {"mean_charges_e": {"Rb": 0.83, "Ba": 1.47, "Nb": 1.67, "Se": -0.99}, "charges_of_unlike_sites_e": {"Se1": -1.03, "Se2": -1.0, "Se3": -0.97}, "mean_basin_volumes_Å3": {"Rb": 29.2, "Ba": 27.9, "Nb": 15.6, "Se": 40.6}}, "structure": {"cell": {"a": 7.264, "b": 7.189, "c": 9.512, "beta": 108.55}, "sites": [["Rb", "2e", 0.2018, 0.25, 0.4226], ["Ba", "2e", 0.274, 0.25, 0.9565], ["Nb", "2e", 0.6948, 0.25, 0.7951], ["Se", "2e", 0.8728, 0.25, 0.0563], ["Se", "2e", 0.9061, 0.25, 0.6468], ["Se", "4f", 0.4803, 0.5115, 0.7433]], "relaxed_in": "r²SCAN+rVV10", "starting_structure": "a calculated one from the Alexandria database"}, "ground_state": {"method": "r²SCAN+rVV10", "program": "our DFT code", "energy_above_hull_meV_per_atom": 0, "magnetic_order": "none"}, "run_times": {"this_property": ["Our DFT code, r²SCAN+rVV10 single point with Bader charges (14 atoms, 80 k-points): 34 s on 16 vCPUs (Intel Xeon)."]}}